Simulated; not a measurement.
{"formula": "CoPdTe4", "space_group": "C2/m", "property": "plasma frequency and Fermi velocity", "method": {"name": "r²SCAN+rVV10", "program": "The DFT code and BoltzTraP2 26.3.1", "known_error": "In our tests on 28 metals, its plasma frequencies missed the measured ones by 13% in the median and were mostly too high, most of all in the magnets Fe and FeSn, at 1.7 and 2.6 times the measured."}, "notes": ["BoltzTraP2 interpolated the bands from 1180 irreducible k-points. The sums over the Fermi surface are at 300 K, without spin–orbit coupling. The plasma frequency is Drude's, unscreened. All electrons are taken to have one mean free path λ, which isn't calculated. Correlations that make electrons heavier are left out."], "structure": {"cell": {"a": 12.611, "b": 3.889, "c": 6.853, "beta": 122.7}, "sites": [["Co", "2a", 0, 0, 0], ["Pd", "2d", 0, 0.5, 0.5], ["Te", "4i", 0.1263, 0, 0.8119], ["Te", "4i", 0.3775, 0, 0.7229]], "relaxed_in": "r²SCAN+rVV10", "starting_structure": "a calculated one, made by putting other elements into a structure from the Materials Project or the Crystallography Open Database and relaxing it with the learned potential PET-OMat"}, "values": {"plasma_frequency_eV": 4.14, "rms_fermi_velocity_1e5_m_per_s": 7.23, "resistivity_times_mean_free_path_1e-16_ohm_m2": 22.0, "lowest_plasma_frequency_eV": 3.26, "highest_plasma_frequency_eV": 4.76, "resistivity_times_mean_free_path_along_best_axis_1e-16_ohm_m2": 16.8, "resistivity_times_mean_free_path_along_worst_axis_1e-16_ohm_m2": 33.6}, "ground_state": {"method": "r²SCAN+rVV10", "program": "dft", "energy_above_hull_meV_per_atom": 10, "magnetic_order": "none"}, "notes_on_the_results": {"notes": ["The plasma frequency is 4.76 eV along b, 4.26 at 2° from c and 3.26 at 2° from the normal to the bc plane, with a root mean square of 4.14. On their own k-mesh, these sums have 0.30 states per eV and atom at the Fermi level.", "The resistivity times λ is 16.8 × 10⁻¹⁶ Ω m² along b, 21.3 at 4° from c and 33.6 at 4° from the normal to the bc plane, with a harmonic mean of 22.0."]}, "run_times": {"this_property": ["r²SCAN+rVV10 single point with band energies, 5 runs (6 atoms, 320 k-points): from 11 s (bands at 152 k-points) to 20 s (bands at 1,180 k-points) on 16 vCPUs (AMD EPYC), summing to 76 s.", "BoltzTraP2, band interpolation and Boltzmann transport, 3 runs (6 atoms, 6 bands): from 10 s (152 irreducible k-points) to 17 s (1,180 irreducible k-points) on 4 vCPUs (AMD EPYC), summing to 38 s.", "Together these used 23 vCPU-minutes."]}}